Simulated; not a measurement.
{"formula": "CsRbTc2O8", "space_group": "R-3m", "property": "refractive index and optical absorption", "method": {"name": "r²SCAN by independent particles, moved to HSE06's gap, without excitons, local fields, phonons or spin–orbit coupling", "program": "dft", "known_error": "In our tests on 54 crystals with direct gaps over 1.2 eV, it missed the refractive index measured below the gap by 3% on average, while Abbe numbers were about a quarter too high, and absorption near the edge was often only half the measured."}, "notes": ["The onsets share the error of HSE06's gap. In our tests on 35 oxides of early transition metals to which it gave over 4 eV, HSE06's gap was always wider than the measured one, mostly an edge of absorption, by 1.0 eV on average.", "Coordinates of k are in the reciprocal axes of the conventional cell.", "The remaining notes are on the crystal's structure and ground state.", "The gap in r²SCAN is typically 20 to 30% too narrow, by our tests."], "values": {"refractive_index_at_long_wavelengths": 1.85, "electronic_permittivity": 3.44, "refractive_index_at_589_nm": 1.9, "birefringence_at_long_wavelengths": 0.005, "birefringence_at_589_nm": 0.004, "abbe_number": 24, "onset_of_direct_absorption_at_1_per_μm_eV": 5.2, "onset_above_band_gap_eV": 0.13, "onset_of_direct_absorption_at_10_per_μm_eV": 5.2, "direct_absorption_at_589_nm_per_μm": 0, "efficiency_of_an_ideal_solar_cell_0.5_μm_thick_by_direct_absorption_percent": 0.0}, "structure": {"cell": {"a": 6.15, "c": 21.736}, "sites": [["Cs", "3a", 0, 0, 0], ["Rb", "3b", 0, 0, 0.5], ["Tc", "6c", 0, 0, 0.2362], ["O", "6c", 0, 0, 0.1569], ["O", "18h", 0.1514, 0.8486, 0.2626]], "relaxed_in": "r²SCAN", "starting_structure": "a calculated one from the Alexandria database"}, "ground_state": {"method": "r²SCAN", "program": "dft", "energy_above_hull_meV_per_atom": 19, "magnetic_order": "none"}, "notes_on_the_results": {"notes": ["Every transition is moved up by 1.05 eV, which makes the least direct gap 5.20 eV, as in HSE06. The band gap in HSE06 is 5.07 eV, and without phonons nothing is absorbed between the two.", "The transition across r²SCAN's least direct gap, at a point near k = (0.06, 0.14, 1.12), is weak: its Kane energy 2|p|²/m is 0.63 eV, as a mean over polarisations (0.43 across c and 1.0 along c). The first transition at that point whose mean Kane energy is 1 eV or more lies 0.08 eV higher. But absorption is strong just above that gap, so the transition across the least direct gap doesn't describe the edge.", "Up to 12 eV, the mean ε₂, smoothed by 0.1 eV, has peaks of 8.4 at 5.5 eV, 4.5 at 7.9 eV, 8.3 at 9.1 eV and 5.1 at 11.4 eV.", "The remaining notes are on the crystal's structure and ground state.", "The crystal's relaxation began in space group C2/m with 12 atoms in the primitive cell, and ended within 0.03 Å of the higher symmetry of space group R-3m."]}, "run_times": {"this_property": ["HSE06 single point with band energies (12 atoms, 3×3×3 k-mesh, bands at 8 k-points): 28 s on 16 vCPUs (Intel Xeon).", "r²SCAN single point with independent-particle optics (12 atoms, 72 k-points, 36-point k-mesh for the optics, 105 bands, k·p interpolation between the k-points): 76 s on 4 vCPUs (Intel Xeon).", "r²SCAN single point with independent-particle optics (12 atoms, 72 k-points, 1 k-point for the optics, 35 empty bands): 35 s on 4 vCPUs (Intel Xeon).", "Together these used 15 vCPU-minutes."]}}